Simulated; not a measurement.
{"material": "amorphous Ta₈₃Hf₁₁Ti₆ oxide", "family": "amorphous high-κ oxides", "design": {"base": "Ta", "second": "Hf", "second_percent": 11, "third": "Ti", "third_percent": 6, "fourth": null, "fourth_percent": 0, "nitrogen": 0}, "nominal_atomic_percent": {"Hf": 3.22, "O": 70.72, "Ta": 24.3, "Ti": 1.76}, "method": "One cell of this glass, which learned potentials quenched from the melt and DFT then relaxed. One cell's values scatter about the glass's. Springs kept the hot anions from pairing. So fast a quench leaves more disorder than a real glass has, and the composition may really crystallise or unmix. VASP then calculated the cells in r²SCAN+rVV10 at one k-point, without spin. A cell counts as relaxed if no force is over 0.15 eV/Å. A learned potential proposes how the ions follow a strain or a field, and directions in which it slides are pinned. That can leave one cell's modulus a fifth too high. The moduli are Voigt's averages, an upper bound. Neighbours are counted within 1.32 times the cation's usual distance to its three nearest anions, and their means are over the cations. The mean bond length averages each kind of bond's median. The formation energy is from the elements' crystals and molecules, whose runs had their own cutoff and k-meshes, with no correction. The electrons' responses are plain r²SCAN's. The spectrum is of independent electrons on a finer mesh, with the empty bands raised by HSE06's shift. Tauc's line is fitted where α is 30,000 to 200,000 per cm, and no gap is given where it ends well below the cells' lowest transitions. The index is at 633 nm, from ε∞ in a finite field, with that spectrum's dispersion.", "check_against_measurements": {"summary": "Against measurements on dense films and bulk glasses of oxides and oxynitrides, this method's mean error, and its root-mean-square error in a change, were: density 1% low and 5% (45 cases); Young's modulus 18% low and 21% (29 cases); index 1% high and 3% (34 cases); dielectric constant κ 3% low and 37% (76 cases); Tauc gap 13% low and 23% (31 cases, and 1 with no value). Over amorphous materials of all sorts, they were 1% high and 2% for 50 bond lengths, and 1% high and 13% for 53 coordination numbers. No formation energy or thermal conductivity was compared.", "properties": {"density": {"bar": "met", "least_change_taken_as_resolved": "12%"}, "Young's modulus": {"bar": "missed, with an error in a change of 21% (23% among films), against a bar of 11% and 64% for predicting no change", "least_change_taken_as_resolved": "26%"}, "refractive index": {"bar": "missed, with an error in a change of 4.1% among films, against a bar of 3.5% and 19% for predicting no change", "least_change_taken_as_resolved": "7%"}, "dielectric constant κ": {"bar": "missed, with an error in a change of 37% (45% among films), against a bar of 15% and 90% for predicting no change", "least_change_taken_as_resolved": "57%"}, "Tauc gap": {"bar": "missed, with an error in a change of 23%, against a bar of 9% and 39% for predicting no change", "least_change_taken_as_resolved": "26%"}, "mean bond length": {"bar": "missed, with an error in a change of 2.7% among films, against a bar of 2% and 22% for predicting no change", "least_change_taken_as_resolved": "4%"}, "mean coordination number": {"bar": "missed, with an error in a change of 13% (15% among films), against a bar of 10% and 69% for predicting no change", "least_change_taken_as_resolved": "17%"}}}, "atoms_in_the_cell": {"Hf": 3, "O": 70, "Ta": 24, "Ti": 2}, "density_g_per_cm3": 7.834, "youngs_modulus_gpa": 103.881, "mean_coordination": 5.931, "mean_bond_length_angstrom": 1.992, "formation_energy_ev_per_atom": -3.091, "static_dielectric_constant": 19.134, "refractive_index": 2.156, "tauc_gap_ev": 4.444, "bulk_modulus_gpa": 77.269, "shear_modulus_gpa": 40.708, "electronic_dielectric_constant": 4.452, "hse06_gap_between_levels_at_gamma_ev": 4.58, "failures": [], "structure_from_the_learned_potential": {"cubic_cell_side_angstrom": 11.069, "positions_angstrom": {"Hf": [[10.573, 8.492, 5.367], [7.85, 5.086, 10.391], [7.327, 3.518, 2.117]], "O": [[8.259, 6.693, 2.954], [6.781, 2.377, 6.591], [6.971, 8.817, 8.93], [1.187, 2.67, 7.857], [4.753, 7.927, 10.394], [1.605, 0.19, 6.823], [8.318, 2.479, 3.995], [2.358, 0.269, 1.392], [7.599, 3.197, 11.064], [4.27, 6.977, 7.565], [9.975, 2.187, 10.981], [1.844, 4.719, 6.008], [3.518, 9.423, 4.062], [2.097, 1.037, 4.055], [4.769, 1.569, 7.798], [9.998, 0.39, 3.1], [1.259, 7.398, 10.95], [10.209, 7.079, 1.134], [5.921, 7.965, 4.535], [6.923, 6.782, 7.28], [0.437, 9.745, 1.611], [2.87, 2.342, 9.541], [4.1, 10.799, 6.135], [9.972, 8.518, 9.925], [0.53, 5.057, 1.982], [7.651, 9.879, 2.398], [5.289, 2.077, 4.72], [0.173, 2.736, 4.987], [11.066, 7.395, 3.51], [10.116, 4.305, 7.058], [7.065, 10.855, 7.121], [9.943, 9.856, 6.738], [0.464, 5.996, 8.629], [9.275, 4.184, 1.905], [6.94, 0.128, 4.612], [7.429, 7.567, 0.346], [7.121, 1.611, 9.203], [4.346, 4.577, 4.901], [7.623, 4.25, 8.545], [3.872, 5.398, 0.307], [3.094, 2.385, 6.179], [4.541, 5.976, 2.495], [8.854, 6.468, 9.097], [9.925, 4.996, 10.706], [6.742, 4.553, 3.726], [0.536, 2.152, 1.953], [2.56, 3.771, 3.244], [8.752, 8.876, 4.512], [6.688, 5.251, 1.054], [5.287, 4.422, 7.067], [5.331, 3.05, 2.197], [9.707, 6.984, 6.344], [3.228, 2.95, 0.704], [9.348, 0.421, 9.156], [0.737, 10.082, 4.196], [2.829, 4.883, 8.312], [4.967, 3.667, 9.685], [7.724, 1.461, 1.655], [2.581, 7.716, 2.345], [7.9, 4.508, 5.931], [10.015, 4.87, 4.394], [8.0, 10.558, 0.004], [1.233, 4.121, 10.61], [6.123, 6.065, 9.796], [3.441, 6.84, 5.081], [2.902, 0.004, 9.305], [9.367, 1.648, 6.437], [1.487, 8.614, 6.079], [5.025, 0.69, 0.109], [5.598, 8.117, 2.081]], "Ta": [[5.454, 6.791, 0.665], [10.977, 3.602, 0.837], [8.895, 0.14, 7.391], [3.329, 0.963, 10.958], [2.269, 10.125, 5.401], [6.107, 2.985, 8.386], [10.713, 6.715, 10.12], [3.099, 4.199, 10.062], [0.875, 0.35, 2.62], [9.416, 3.297, 5.395], [0.862, 7.959, 1.672], [8.49, 5.88, 7.263], [3.675, 5.507, 6.49], [2.73, 1.321, 7.85], [8.307, 1.36, 10.66], [8.154, 8.87, 10.327], [7.384, 8.273, 3.409], [5.713, 0.699, 6.036], [8.159, 0.441, 3.186], [2.005, 2.846, 4.786], [3.934, 4.169, 2.038], [10.016, 5.844, 2.823], [4.159, 7.722, 3.597], [6.032, 3.757, 5.239]], "Ti": [[0.823, 4.396, 7.587], [5.618, 7.44, 8.723]]}}, "structure_relaxed_by_dft": {"cubic_cell_side_angstrom": 10.891, "positions_angstrom": {"Hf": [[10.182, 8.433, 5.062], [7.736, 4.874, 10.093], [7.132, 3.311, 1.958]], "O": [[8.038, 6.745, 3.106], [6.421, 2.298, 6.742], [7.192, 8.651, 9.253], [1.1, 2.59, 7.752], [4.648, 7.903, 10.228], [1.31, 0.141, 6.81], [8.165, 2.336, 4.091], [2.591, 0.326, 1.361], [7.336, 2.912, 10.68], [4.142, 7.192, 7.614], [9.938, 2.146, 10.629], [1.925, 4.692, 5.807], [3.365, 9.311, 4.138], [2.067, 1.136, 3.934], [4.671, 1.385, 7.901], [9.978, 0.591, 3.044], [1.317, 7.092, 10.711], [9.731, 7.355, 0.669], [5.888, 8.014, 4.24], [6.701, 6.832, 7.191], [0.617, 9.524, 1.556], [2.799, 2.369, 9.373], [3.764, 10.619, 6.324], [10.156, 8.249, 9.271], [0.318, 5.406, 1.732], [6.7, 10.312, 2.679], [5.452, 1.64, 4.586], [0.311, 2.772, 5.128], [10.699, 7.295, 3.323], [9.846, 4.281, 6.998], [6.54, 10.326, 7.377], [9.454, 9.607, 6.523], [0.55, 5.954, 8.109], [9.109, 4.068, 1.807], [7.405, 0.152, 5.297], [7.207, 7.88, 0.851], [7.594, 1.334, 8.883], [4.089, 3.769, 4.207], [7.262, 4.089, 8.341], [3.825, 5.411, 0.414], [3.157, 2.295, 6.127], [4.668, 5.927, 2.538], [8.741, 6.238, 8.813], [9.757, 4.819, 10.398], [6.599, 4.326, 3.611], [0.61, 2.111, 1.695], [2.12, 3.874, 2.907], [8.68, 9.251, 3.756], [6.682, 5.141, 0.969], [5.071, 4.653, 6.425], [5.201, 2.849, 1.99], [9.245, 6.883, 5.922], [3.17, 2.991, 0.672], [9.067, 10.517, 9.223], [0.643, 9.952, 4.141], [2.734, 4.818, 8.164], [4.939, 3.847, 9.468], [7.855, 1.424, 1.678], [2.468, 7.487, 2.358], [7.693, 4.292, 5.81], [9.8, 4.69, 4.315], [8.713, 10.229, 0.685], [1.209, 4.299, 10.394], [6.221, 6.225, 9.744], [3.488, 6.591, 4.943], [2.815, 0.023, 9.287], [9.181, 1.567, 6.652], [1.197, 8.329, 5.972], [5.267, 1.25, 10.393], [5.131, 8.249, 1.916]], "Ta": [[5.405, 6.748, 0.652], [10.863, 3.673, 0.803], [8.406, 10.862, 7.36], [3.458, 1.091, 10.738], [2.038, 9.88, 5.446], [6.082, 2.512, 8.76], [10.685, 6.48, 9.693], [3.122, 4.225, 9.956], [0.955, 0.355, 2.508], [9.338, 3.087, 5.493], [0.801, 7.658, 1.569], [8.189, 5.781, 7.013], [3.601, 5.737, 6.622], [2.583, 1.239, 7.709], [8.452, 1.1, 10.654], [8.673, 8.741, 10.413], [7.052, 8.433, 2.811], [5.509, 0.577, 6.201], [8.147, 0.364, 3.483], [2.18, 2.964, 4.634], [3.893, 4.144, 2.211], [9.568, 5.718, 2.865], [4.069, 7.688, 3.521], [5.911, 3.464, 5.085]], "Ti": [[0.823, 4.272, 7.262], [5.715, 7.653, 8.694]]}}, "run_times": ["melt and quench on the learned potential PET-MAD-S 1.6 (with VASP's single points, to correct its pressure), 6 runs (99 atoms): 5,503 to 7,872 s each on 4 vCPUs (AMD EPYC).", "r²SCAN+rVV10 relaxation in VASP, 6 runs (99 atoms): 983 to 4,761 s each on 16 vCPUs (AMD EPYC, Intel Xeon).", "r²SCAN response to a field in VASP, 4 runs (99 atoms): 1,468 to 2,932 s each on 16 vCPUs (AMD EPYC, Intel Xeon).", "r²SCAN+rVV10 force constants in VASP, 4 runs (99 atoms): 444 to 911 s each on 16 vCPUs (AMD EPYC, Intel Xeon).", "r²SCAN+rVV10 elastic constants in VASP, 5 runs (99 atoms): 909 to 1,899 s each on 16 vCPUs (AMD EPYC, Intel Xeon).", "HSE06 levels in VASP, 4 runs (99 atoms): 170 to 355 s each on 16 vCPUs (AMD EPYC, Intel Xeon).", "r²SCAN optical spectrum in VASP, 4 runs (99 atoms): 588 to 1,003 s each on 16 vCPUs (AMD EPYC, Intel Xeon).", "r²SCAN+rVV10 elastic constants in VASP, with no result: 1,108 s on 16 vCPUs (Intel Xeon)."]}